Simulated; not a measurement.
{"step": "cyclo[CH(O)CHCHCHCHCH]* → C6H6* + O*", "abbreviations": {"C6H6": "benzene, C6H6"}, "face": "Rh(100)", "about": "Part of a network of reactions for the thermal atomic layer deposition of Rh on itself. The slab was cut from the crystal at rev-vdW-DF2's lattice (a = 3.811 Å), and is 7.6 Å thick, with its lowest 60% of atoms held. In rev-vdW-DF2 its surface energy is 14% above that of the lowest face that was tried, (111). In rev-vdW-DF2's tests of this slab with Cl, CO and an adatom, a finer k-mesh than the energies' moved an energy of adsorption by up to 0.01 eV (0.6%), a wider cell (where the site was the same) by 0.007 eV (0.4%), and more held layers by 0.02 eV (1.1%), where the percentages are of those energies' mean size.", "method": "Plane-wave PAW DFT in our DFT code. rev-vdW-DF2 made the structures and vibrations, from starts that learned potentials proposed, and r²SCAN+rVV10, optB88-vdW and RPBE are single points on those structures. optB88-vdW is close kin to rev-vdW-DF2, so their agreement shows little, and RPBE has no dispersion, so it binds large fragments too weakly. A star marks what is adsorbed. Each fragment is alone in its cell on a clean face, where a film that grows is crowded and rough. Energies are electronic, with no zero-point energy unless they say so. The slab is Rh80, with its lowest 48 atoms held, in a cell of 1.16 nm² by 25 Å, with a dipole correction. Its k-mesh is 2×2 shifted for structures and 3×3 for energies, which are extrapolated from a Gaussian smearing of 0.2 eV. Each energy had a search for lower electronic states. rev-vdW-DF2's also tested for a magnet, and the other methods have spin only where it found one. Wavenumbers are with the slab held still, so by the reduced mass the stretch of a bond to one of its atoms is too low, by up to about half where that atom is much the lighter. Reactants and products are each at their lowest found, and apart, from runs that aren't among those timed here. Atoms count as bonded within 1.22 times the sum of their covalent radii plus 0.1 Å, and hollows of different stacking aren't told apart.", "search": "The learned potential PET-MAD began 18 scans and 40 guesses with the bonds half made, and refined the lowest, which it also tried at 24 other places. Another learned potential climbed from 32 copies of the lowest tops. DFT tried 4 of the lowest paths, and a lower one may exist. Moves between sites and conformers are taken to be faster than the step. One calculator jumped between all these structures, which is the likely cause of any warning on its trajectory's energy.", "known_errors": ["Against 15 barriers of small molecules on Ru, Rh, Ir and NiAl, derived from measurements (three are those of functionals that match molecular beams, one of them RPBE), the mean absolute error was 0.41 eV (46% of the mean size) in rev-vdW-DF2, 0.50 (55%) in r²SCAN+rVV10, 0.35 (39%) in optB88-vdW and 0.16 (18%) in RPBE. On average rev-vdW-DF2 put the 7 from the gas 0.56 eV (77%) too low, the 5 splittings on the surface 0.29 eV (31%) too low and the 3 recombinations 0.28 eV (22%) too high. In rev-vdW-DF2, 29 differences between them of over 0.2 eV (0.87 on average) were 58% off, and 86% had the right sign. So rev-vdW-DF2 missed our pass mark (0.2 eV and 25%, with differences under 50% off and 85% right in sign). RPBE met it. Trends between faces are barely tested. No measured case had a halogen, a precursor or a large ligand, or was on Mo or a silicide.", "A random 162 steps were searched again on PET-MAD alone, about three times as hard and from another seed. In rev-vdW-DF2 its top was over 0.1 eV lower (about 14% of a typical barrier) in 24, and that much higher in 11. Only 10 of the lower ones were converged saddles that lead to the products, and those were at most 0.5 eV lower.", "As a test of the program alone, VASP made r²SCAN+rVV10 single points on the same structures for 1099 steps of smaller fragments without spin. Its barriers differed from our DFT code's by a mean 0.004 eV (0.6% of their mean size), and by at most 0.03."], "outcome": "The top is a saddle that was converged on DFT's forces, with a negative curvature along its mode. DFT relaxations from its two sides gave the structures before and after it. Those could stop at 0.05 eV/Å, so either may be a shelf and no true minimum.", "top_above_the_reactants_eV": {"rev-vdW-DF2": 0.36, "r²SCAN+rVV10": 0.44, "optB88-vdW": 0.34, "RPBE": 0.35, "range": "0.10 eV, 27% of their mean size (0.10 eV without RPBE)"}, "reaction_energy_eV": {"rev-vdW-DF2": -1.17, "r²SCAN+rVV10": -1.25, "optB88-vdW": -1.18, "RPBE": -1.2, "range": "0.08 eV, 7% of their mean size (0.08 eV without RPBE)", "signs": "agree"}, "rates": {"about": "By transition-state theory, at kT/h over the highest in free energy of the top and the two sides, with no tunnelling, diffusion or count of equivalent paths. Where two fragments meet, a constant is per site, and is to be multiplied by both coverages. The adsorbate's atoms vibrate harmonically on a rigid slab, with imaginary modes and those under 50 cm⁻¹ raised to that, which understates the entropy of what is loosely bound.", "°C": [200, 300, 400], "forward": {"rev-vdW-DF2_zero_point_change_to_the_top_eV": -0.04, "rev-vdW-DF2_prefactor_over_the_top_at_300_°C_per_s": "8.8e+12", "log10_rate_constant_per_s": {"rev-vdW-DF2": [9.5, 10.1, 10.6], "r²SCAN+rVV10": [8.6, 9.4, 10.0], "optB88-vdW": [9.8, 10.4, 10.8], "RPBE": [9.6, 10.2, 10.7], "range": [1.2, 1.0, 0.8], "range_without_RPBE": [1.2, 1.0, 0.8]}}, "backward": {"rev-vdW-DF2_zero_point_change_to_the_top_eV": -0.01, "rev-vdW-DF2_prefactor_over_the_top_at_300_°C_per_s": "1.7e+12", "log10_rate_constant_per_s": {"rev-vdW-DF2": [-4.0, -1.1, 0.8], "r²SCAN+rVV10": [-5.7, -2.6, -0.4], "optB88-vdW": [-3.8, -1.0, 0.9], "RPBE": [-4.2, -1.4, 0.6], "range": [1.9, 1.6, 1.3], "range_without_RPBE": [1.9, 1.6, 1.3]}}}, "in_rev-vdW-DF2": {"apart": {"cyclo[CH(O)CHCHCHCHCH]*": "O to 2 Rh; C to 1 Rh (×2); C to 2 Rh (×3)", "C6H6*": "C to 1 Rh (×6)", "O*": "O to 4 Rh"}, "along_the_path": {"before": {"eV_against_the_top_on_the_structures_mesh": -0.35, "parting_O1–C2_Å": 1.47, "bonded": "O to 2 Rh; C to 1 Rh (×2); C to 2 Rh (×3)"}, "top": {"eV_against_the_top_on_the_structures_mesh": 0.0, "parting_O1–C2_Å": 1.89, "bonded": "O to 2 Rh; C to 1 Rh (×4); C to 2 Rh"}, "after": {"eV_against_the_top_on_the_structures_mesh": -1.45, "parting_O1–C2_Å": 3.08, "bonded": "O to 2 Rh; C to 2 Rh (×2); C to 1 Rh (×4)"}}, "at_the_top": {"bonds_to_the_slab_Å": {"O1–Rh(s)": [2.0, 2.0], "C4–Rh(s)": [2.11], "C6–Rh(s)": [2.24], "C8–Rh(s)": [2.43, 2.5], "C10–Rh(s)": [2.22], "C12–Rh(s)": [2.11]}, "own_bonds_Å": {"C2–C4": 1.47, "C4–C6": 1.47, "C6–C8": 1.44, "C8–C10": 1.44, "C2–C12": 1.47, "C10–C12": 1.48}, "bader_charge_e": -0.72, "bader_charges_e": {"O1": -0.76, "C2": 0.15, "C4": -0.08, "C6": -0.09, "C8": -0.09, "C10": -0.09, "C12": -0.09}, "work_function_eV": {"clean": 5.37, "with_it": 4.55}, "d_band_centre_of_the_bonded_atoms_when_clean_eV": -1.69, "largest_move_of_a_slab_atom_Å": 0.11, "wavenumbers_cm-1": "425i 61 101 151 276 329 345 369 389 468 478 529 546 626 751 775 804 843 850 902 906 917 974 1061 1082 1101 1135 1257 1288 1341 1347 1365 1395 2992 3016 3020 3028 3036 3091", "structure_Å": "O1 0.00 0.00 1.48; C2 1.66 -0.01 2.39; H3 1.04 0.01 3.29; C4 2.35 -1.27 2.09; H5 1.89 -2.16 2.52; C6 3.83 -1.29 2.07; H7 4.29 -2.19 2.48; C8 4.57 -0.06 2.12; H9 5.58 -0.08 2.53; C10 3.87 1.20 2.06; H11 4.37 2.07 2.49; C12 2.40 1.23 2.08; H13 1.98 2.14 2.52; Rh(s) -0.47 1.37 0.11; Rh(s) -0.47 -1.38 0.11; Rh(s) 2.22 -1.41 -0.01; Rh(s) 4.87 -1.37 0.10; Rh(s) 4.87 1.36 0.08; Rh(s) 2.22 1.39 -0.01"}}, "run_times": ["a search for a fragment's poses with the learned potential PET-MAD (93 atoms): 624 s on 16 vCPUs (Intel Xeon).", "a search for a step's saddles with the learned potential PET-MAD (93 atoms): 2,220 s on 16 vCPUs (Intel Xeon).", "rev-vdW-DF2 search for a saddle and its ends in our DFT code, with the learned potential PET-MAD choosing the steps, 2 runs (93 atoms): 694 to 3,045 s each on 16 vCPUs (Intel Xeon).", "rev-vdW-DF2 relaxation of a slab in our DFT code (80 atoms): 67 s on 16 vCPUs (Intel Xeon).", "rev-vdW-DF2 single point on a slab in our DFT code, with a search for lower electronic states, 3 runs (80 to 93 atoms): 36 to 798 s each on 16 vCPUs (AMD EPYC, Intel Xeon).", "r²SCAN+rVV10 single point on a slab in our DFT code, with a search for lower electronic states, 2 runs (80 to 93 atoms): 157 to 216 s each on 16 vCPUs (AMD EPYC).", "optB88-vdW single point on a slab in our DFT code, with a search for lower electronic states, 2 runs (80 to 93 atoms): 58 to 129 s each on 16 vCPUs (AMD EPYC, Intel Xeon).", "RPBE single point on a slab in our DFT code, with a search for lower electronic states, 2 runs (80 to 93 atoms): 88 to 153 s each on 16 vCPUs (Intel Xeon).", "searches for saddles and their ends with a learned potential, and not DFT (93 atoms): 12 s on one shared H100.", "rev-vdW-DF2 force constants of an adsorbate by finite differences in our DFT code, 3 runs (93 atoms): 474 to 824 s each on 16 vCPUs (AMD EPYC, Intel Xeon)."]}